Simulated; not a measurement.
{"material": "amorphous Ge₃₃As₈Te₅₉", "family": "infrared chalcogenide glasses", "design": {"base": "Te", "second": "As", "second_percent": 8, "third": "Ge", "third_percent": 33, "fourth": null, "fourth_percent": 0}, "nominal_atomic_percent": {"As": 8.0, "Ge": 33.0, "Te": 59.0}, "method": "A learned potential (a NEP) cooled 6 melts of about 100 atoms (starting temperature 1200 K) at 0.7 K/ps, under 0.3 GPa, and another, PET-MAD, annealed them. r²SCAN+rVV10 then relaxed each glass's atoms and volume at 0 K. The melts were cooled under a load, which was chosen to bring six trial glasses near their measured densities. So fast a quench leaves more disorder than a real glass has, and the composition may really crystallise or unmix. The cells were relaxed in r²SCAN+rVV10 at one k-point, without spin, first by VASP and then more tightly by our DFT code, which moved a cell's atoms by up to 1.45 Å. The density, the neighbours, the spectrum and HSE06's levels are our DFT code's, of the cells as it left them. The moduli, the formation energy and any dielectric constant are VASP's, of the cells as VASP had left them. A cell counts as relaxed if no force is over 0.15 eV/Å. A learned potential proposes how the ions follow a strain or a field, and directions in which it slides are pinned. That can leave one cell's modulus a fifth too high. The moduli are Voigt's averages, an upper bound. Neighbours are counted within 0.4 Å of the sum of their covalent radii but not across four-membered rings, and their means are over the atoms. The mean bond length averages each kind of bond's median. The formation energy is from the elements' crystals and molecules, whose runs had their own cutoff and k-meshes, with no correction. The electrons' responses are plain r²SCAN's. The spectrum is our DFT code's, of independent electrons on a 2×2×2 mesh, with the empty bands raised by HSE06's shift. Tauc's line is fitted where α is 100,000 to 400,000 per cm. The index is at 1550 nm, from that spectrum alone. The index leaves out the defects' absorption, below the Tauc gap or under 0.25 eV in r²SCAN. A nearly gapless cell's index can be a fifth from the others'. The gap between a cell's HSE06 levels is left out where its gap at Γ in r²SCAN+rVV10 is under 0.25 eV, as such a cell may have a lower state with spin. In plain r²SCAN the mean gap of the cells whose HSE06 gaps are given is 0.45 eV at Γ, but 0.36 eV on the spectrum's mesh, so a gap at Γ can overstate a cell's band gap.", "check_against_measurements": {"summary": "Against measurements on chalcogenide films and glasses, this method's mean error, and its root-mean-square error in a change, were: density 3% low and 4% (32 cases, and 1 with no value); Young's modulus 14% low and 20% (32 cases); index 7% high and 11% (18 cases); dielectric constant κ 4% high and 24% (8 cases, and 2 with no value); Tauc gap 22% low and 29% (27 cases). Over amorphous materials of all sorts, they were 1% high and 2% for 50 bond lengths, and 1% high and 13% for 53 coordination numbers. Between like materials the Tauc gap did no better than predicting no change. There were too few cases to judge dielectric constant κ. No formation energy or thermal conductivity was compared. The check didn't have our DFT code's relaxation, spectra and levels, so the errors with those are untested.", "properties": {"density": {"bar": "met", "least_change_taken_as_resolved": "10%"}, "Young's modulus": {"bar": "missed, with an error in a change of 20%, against a bar of 13% and 44% for predicting no change", "least_change_taken_as_resolved": "22%"}, "refractive index": {"bar": "missed, with an error in a change of 11%, against a bar of 3.5% and 22% for predicting no change", "least_change_taken_as_resolved": "13%"}, "mean bond length": {"bar": "missed, with an error in a change of 2.7% among films, against a bar of 2% and 22% for predicting no change", "least_change_taken_as_resolved": "4%"}, "mean coordination number": {"bar": "missed, with an error in a change of 13% (15% among films), against a bar of 10% and 69% for predicting no change", "least_change_taken_as_resolved": "17%"}}, "failed": {"Tauc gap, between like materials": "an error in a change of 29%, against a bar of 9% and 24% for predicting no change"}}, "density_g_per_cm3": {"mean": 5.383, "standard_error": 0.051, "cells": 6}, "youngs_modulus_gpa": null, "refractive_index": {"mean": 4.314, "standard_error": 0.113, "cells": 6}, "static_dielectric_constant": {"mean": 21.378, "standard_error": 1.515, "cells": 3}, "tauc_gap_ev": {"mean": 0.457, "standard_error": 0.117, "cells": 6}, "mean_coordination": {"mean": 2.753, "standard_error": 0.025, "cells": 6}, "mean_bond_length_angstrom": {"mean": 2.649, "standard_error": 0.007, "cells": 6}, "formation_energy_ev_per_atom": {"mean": 0.059, "standard_error": 0.002, "cells": 6}, "reuss_lower_bound_on_youngs_modulus_gpa": null, "neighbours": {"As": {"As": {"number": 0.375, "median_distance_angstrom": 2.471}, "Ge": {"number": 1.208, "median_distance_angstrom": 2.488}, "Te": {"number": 1.417, "median_distance_angstrom": 2.641}}, "Ge": {"As": {"number": 0.293, "median_distance_angstrom": 2.488}, "Ge": {"number": 0.212, "median_distance_angstrom": 2.549}, "Te": {"number": 3.106, "median_distance_angstrom": 2.654}}, "Te": {"As": {"number": 0.192, "median_distance_angstrom": 2.641}, "Ge": {"number": 1.737, "median_distance_angstrom": 2.654}, "Te": {"number": 0.311, "median_distance_angstrom": 2.829}}}, "spectrum": {"note": "Near and below the gap it includes the defect states that so fast a quench leaves. There one cell's transition can dominate, and so coarse a mesh can exaggerate it. Points that those lowest transitions dominate are left out.", "photon_energy_ev": [1.0, 1.5, 2.0, 2.5, 3.0, 3.5], "epsilon_2": [7.913, 10.706, 12.997, 14.171, 13.875, 13.619]}, "each_cells_hse06_gap_between_levels_at_gamma_ev": [0.486, 0.615, 0.783, 0.982, 0.717, null], "hse06_shift_of_the_spectrum_ev": 0.294, "each_cells_refractive_index": [4.827, 4.131, 4.361, 3.958, 4.546, 4.278], "notes_on_the_results": {"why_null": "Values of youngs_modulus_gpa and reuss_lower_bound_on_youngs_modulus_gpa that aren't known to be sound are left out.", "remarks": ["Cell 1 gave no response to a field. As VASP had left it, its gap in r²SCAN is under 0.25 eV, which is too narrow for a finite field.", "HSE06's highest filled and lowest empty levels at Γ may be a defect's.", "HSE06's shift is how much further apart it puts the six levels on each side of the gap, on average, than r²SCAN does.", "Tauc's line is fitted to the cells' mean r²SCAN spectrum of independent electrons, raised by HSE06's shift, where α is 100,000 to 400,000 cm⁻¹.", "The cells that have a spectrum have a mean density of 5.383 g/cm³.", "These cells' mean spectrum absorbs at the index's wavelength (α is about 60,000 cm⁻¹), so that figure is the real part."]}, "run_times": ["melt and quench on a learned NEP in LAMMPS, and an anneal on PET-MAD-S 1.6, 6 runs (100 atoms): 670 to 1,300 s each on 4 vCPUs (AMD EPYC, Intel Xeon).", "r²SCAN+rVV10 relaxation in our DFT code, 6 runs (100 atoms): 75 to 283 s each on 8 vCPUs (AMD EPYC).", "r²SCAN optical spectrum and HSE06 levels in our DFT code, 6 runs (100 atoms): 126 to 230 s each on 16 vCPUs (AMD EPYC, Intel Xeon)."]}